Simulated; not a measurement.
{"formula": "Sc2TaWC4", "space_group": "P2/m", "property": "relaxed structure and formation energy", "method": {"name": "r²SCAN", "program": "dft", "known_error": "On alloys and other crystals with few anions or none in our tests, it missed measured formation enthalpies by 0.05 eV per atom and volumes by 1.5% on average. Its competing phases and elements may have used one too. Put on one zero, their energies agreed within 0.13 meV per atom in nine of ten, but about one magnetic run in fifty ended in another state."}, "notes": ["A learned potential took the relaxation's first steps, and DFT finished it. No distortion of lower symmetry was looked for, except any that an order of spins or orbitals brings, so the crystal may be unstable against one.", "The values with spin–orbit coupling rest on a further run, with no atom moved. All the others leave it out.", "The hull is built from a list of measured and predicted phases of these elements, in the same method. Most of those were relaxed by a learned potential and then loosely by DFT, which in a few left the potential's cell as it was.", "In our tests the cohesive energies of 22 transition metals missed by 0.4 eV per atom on average, and a compound carries its elements' errors in proportion.", "The states at the Fermi level are averaged over about 0.1 eV.", "A label such as Sc1 counts that element's sites, in the structure's order."], "structure": {"cell": {"a": 5.468, "b": 3.155, "c": 5.58, "beta": 109}, "sites": [["Sc", "1a", 0, 0, 0], ["Sc", "1e", 0.5, 0.5, 0], ["Ta", "1f", 0, 0.5, 0.5], ["W", "1g", 0.5, 0, 0.5], ["C", "2m", 0.248, 0, 0.7326], ["C", "2n", 0.2598, 0.5, 0.2682]], "relaxed_in": "r²SCAN", "before_relaxation": {"source": "a calculated one from the Alexandria database", "space_group": "P2/m", "cell": {"a": 5.481, "b": 3.173, "c": 5.59, "beta": 109.04}, "sites": [["Sc", "1a", 0, 0, 0], ["Sc", "1e", 0.5, 0.5, 0], ["Ta", "1f", 0, 0.5, 0.5], ["W", "1g", 0.5, 0, 0.5], ["C", "2m", 0.2484, 0, 0.7336], ["C", "2n", 0.2591, 0.5, 0.2671]]}}, "values": {"formation_energy_eV_per_atom": -0.656, "energy_above_hull_meV_per_atom": 0, "cohesive_energy_eV_per_atom": 7.46, "band_gap_eV": 0.0, "states_at_fermi_level_per_eV_per_atom": 0.24, "unenhanced_sommerfeld_coefficient_mJ_per_K2_per_mol_of_atoms": 0.56, "density_g_per_cm3": 9.17, "volume_Å3_per_atom": 11.38, "magnetic_order": "none", "formation_energy_with_spin_orbit_eV_per_atom": -0.647, "band_gap_with_spin_orbit_eV": 0.0, "states_at_fermi_level_with_spin_orbit_per_eV_per_atom": 0.24, "dimensions_of_bonding": 3, "is_polar": false, "nearest_neighbours_Å": {"W–C": 2.18, "Ta–C": 2.21, "Sc–C": 2.29}, "neighbours": {"Sc1": "6 C at 2.32 Å, 6 Sc at 3.16 Å, 4 Ta at 3.21 Å and 2 W at 3.21 Å [ScC₆ octahedron, angles 86 to 94°]", "Sc2": "6 C (2 at 2.29 and 4 at 2.30 Å), 6 Sc at 3.16 Å, 4 W at 3.21 Å and 2 Ta at 3.21 Å [ScC₆ octahedron, angles 86 to 94°]", "Ta": "6 C at 2.21 Å, 2 Ta at 3.16 Å, 4 W at 3.16 Å and 6 Sc at 3.21 Å [TaC₆ octahedron]", "W": "6 C (2 at 2.18 and 4 at 2.19 Å), 2 W at 3.16 Å, 4 Ta at 3.16 Å and 6 Sc at 3.21 Å [WC₆ octahedron]", "C1": "1 W at 2.18 Å, 2 Ta at 2.21 Å and 3 Sc (2 at 2.30 and 1 at 2.32 Å)", "C2": "2 W at 2.19 Å, 1 Ta at 2.21 Å and 3 Sc (1 at 2.29 and 2 at 2.32 Å)"}, "lowest_mixture_of_other_formulas": [{"formula": "ScTaC2", "space_group": "R-3m", "share_of_atoms": 0.5, "formation_energy_eV_per_atom": -0.829, "structure_is_from": "OQMD"}, {"formula": "ScWC2", "space_group": "R-3m", "share_of_atoms": 0.5, "formation_energy_eV_per_atom": -0.476, "structure_is_from": "our own calculations"}], "energy_above_that_mixture_meV_per_atom": -4}, "notes_on_the_results": {"notes": ["Through its 6 C, Sc1 shares edges with 6 Sc, 4 Ta and 2 W, and corners with 6 W. Through its 6 C, Sc2 shares edges with 6 Sc, 2 Ta and 4 W, and corners with 6 Ta. Through its 6 C, Ta shares edges with 6 Sc, 2 Ta and 4 W, and corners with 6 Sc. Through its 6 C, W shares edges with 6 Sc, 4 Ta and 2 W, and corners with 6 Sc.", "The formation energy is relative to hcp Sc (ferromagnetic in r²SCAN, unlike the real metal; the moments lower that metal by about 40 meV per Sc atom), bcc Ta, bcc W and graphite.", "Another structure of this formula, one from our own calculations in space group R-3m, lies 5 meV per atom above the crystal, which counts as a tie, and has nearly the same volume.", "No lower state came from starting with parallel or opposed spins."]}, "run_times": {"relaxation_and_ground_state": ["The learned potential PET-MAD, first guess at the structure, which DFT may not use (8 atoms): 13 s on 4 vCPUs (AMD EPYC).", "r²SCAN single point, 9 runs (8 atoms): from 8 s (96 k-points, spin-polarised) to 16 s (336 k-points, spin-polarised, light settings) on 4 vCPUs (AMD EPYC), summing to 1.7 min.", "r²SCAN single point, 5 runs: from 10 s (8 atoms, 1,008 k-points) to 11 s (16 atoms, 189 k-points, spin-polarised, light settings) on 16 vCPUs (AMD EPYC), summing to 52 s.", "r²SCAN relaxation, 2 runs (8 atoms): 9 s (384 k-points, 5 steps) and 11 s (1,008 k-points, 4 steps) on 16 vCPUs (AMD EPYC).", "r²SCAN single point with band energies (8 atoms, 480 k-points, bands at 636 k-points): 11 s on 16 vCPUs (AMD EPYC).", "r²SCAN single point with density of states (8 atoms, 250 k-points, 2,000-point k-mesh for the density of states): 9 s on 16 vCPUs (AMD EPYC).", "r²SCAN+SOC single point with density of states (8 atoms, 250 k-points, 2,000-point k-mesh for the density of states): 31 s on 16 vCPUs (AMD EPYC).", "Together these used 41 vCPU-minutes."]}}